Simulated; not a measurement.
{"formula": "CrGeSe4", "space_group": "C2/m", "property": "one free layer's structure and bands, and the energy to peel it off the crystal", "method": {"name": "r²SCAN+rVV10", "program": "dft", "known_error": "Layers with moments or a Hubbard U are all but untested against measurement, and in our tests of r²SCAN+rVV10 on others its exfoliation energies lay within the wide scatter of measurements for three crystals and 35% under the one measurement for a fourth, and of gapless layers only graphene has been compared, whose work function it put 0.3 eV too low."}, "notes": ["Energies are for each Å² that the layer has in the crystal.", "The layer's values leave out spin–orbit coupling.", "The free layer keeps the order of spins that it has within the crystal, and no other was tried.", "r²SCAN can give a metal moments that the real one lacks, so the layer's may be false, and so may the bands that it has with them.", "The shortest contact between the crystal's layers is Se–Se.", "The layer was relaxed with about 14 Å of vacuum between its images, keeping its symmetry, and wasn't tested for distortions or unstable vibrations. Its cell is converged to about 0.3% by its stress, with any steps made between relaxations in fixed cells.", "The space group and the ground state are the bulk crystal's, as are the sizes of the errors in the later notes, though their warnings about the method hold for the layer too.", "The remaining notes are on the crystal's structure and ground state.", "Without a U, r²SCAN+rVV10 can turn an insulating sulfide or selenide with moments into a metal, as r²SCAN did GaV₄S₈ in our tests, though most such metals had no gap in HSE06 either.", "r²SCAN+rVV10 can give a metal moments that are too large, or that the real one lacks, and can choose the wrong order."], "caution": "Some of these results are doubtful; see the notes after them.", "values": {"exfoliation_energy_meV_per_Å2": 20.4, "exfoliation_energy_meV_per_atom": 75, "exfoliation_energy_from_a_better_stacking_meV_per_Å2": 21.6, "layer_band_gap_eV": 0.0, "layer_states_at_fermi_level_per_eV_per_atom": 0.36, "layer_work_function_eV": 6.1, "layer_magnetic_order": "antiferromagnetic", "layer_thickness_between_outermost_nuclei_Å": 3.02, "layer_strain_when_freed_percent": {"least": -2.0, "greatest": -1.4}, "layer_spacing_in_the_crystal_Å": 5.89, "shortest_contact_between_layers_Å": 3.63}, "structure": {"free_layer": {"layer_group_in_its_standard_setting": "p2/m11", "cell": {"a": 3.434, "b": 12.478, "gamma": 90.0}, "columns": ["element", "x", "y", "height_Å", "moment_within_its_sphere_μB"], "atoms": [["Cr", 0.0, 0.0, 0.0, -2.67], ["Cr", 0.0, 0.5, 0.0, 2.67], ["Ge", 0.5, 0.25, 0.0, 0.0], ["Ge", 0.5, 0.75, 0.0, 0.0], ["Se", 0.0, 0.1582, -1.51, 0.09], ["Se", 0.0, 0.6582, -1.51, -0.09], ["Se", 0.5, 0.4144, -1.476, -0.12], ["Se", 0.5, 0.9144, -1.476, 0.12], ["Se", 0.5, 0.0856, 1.476, 0.12], ["Se", 0.5, 0.5856, 1.476, -0.12], ["Se", 0.0, 0.3418, 1.51, -0.09], ["Se", 0.0, 0.8418, 1.51, 0.09]], "relaxed_in": "r²SCAN+rVV10"}, "bulk_crystal": {"cell": {"a": 12.011, "b": 3.482, "c": 6.366, "beta": 101.13}, "sites": [["Cr", "2a", 0, 0, 0], ["Ge", "2d", 0, 0.5, 0.5], ["Se", "4i", 0.124, 0, 0.3617], ["Se", "4i", 0.3782, 0, 0.126]], "relaxed_in": "r²SCAN+rVV10", "starting_structure": "a calculated one from the Alexandria database"}}, "ground_state": {"method": "r²SCAN+rVV10", "program": "dft", "energy_above_hull_meV_per_atom": 90, "magnetic_order": "antiferromagnetic"}, "notes_on_the_results": {"notes": ["By an estimate from runs of rigid layers, the crystal would gain 1.3 meV/Å² by sliding its layers to another stacking.", "The cell given is the layer's magnetic one, with 2 times the area of its chemical cell."]}, "run_times": {"this_property": ["r²SCAN+rVV10 single point, 11 runs (12 atoms, spin-polarised): from 13 s (80 k-points, cell with vacuum) to 1.7 min (880 k-points) on 16 vCPUs, summing to 11 min.", "r²SCAN+rVV10 relaxation in a fixed cell, 4 runs (12 atoms, 80 k-points, spin-polarised, cell with vacuum, 4 steps): 16 to 30 s each on 16 vCPUs, summing to 79 s.", "r²SCAN+rVV10 single point with band energies (12 atoms, 80 k-points, bands at 107 k-points, spin-polarised, cell with vacuum): 67 s on 16 vCPUs (Intel Xeon).", "Together these used 3.7 vCPU-hours."]}}